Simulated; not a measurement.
{"formula": "SrCuGaF6", "space_group": "C2", "property": "infrared spectrum", "method": {"name": "r²SCAN, from the harmonic vibrations at Γ and the Born charges", "program": "dft", "known_error": "In our tests of r²SCAN on 200 measured infrared and Raman lines of 41 crystals, half of the frequencies were within 1.6% and nine in ten within 7%, soft ones worst, but no intensity was compared with a measurement."}, "notes": ["By symmetry, the optical modes are 11A + 13B, seen in both Raman and infrared spectra.", "Only a few kinds of bond are examined in naming a mode's motion, so it may also stretch others.", "The lines are at their harmonic, transverse frequencies. Stability away from Γ wasn't calculated. Intensities are areas, averaged over directions and for a mole of the formula as it's written. A relative one has the largest as 100. Brackets give the direction of the field that is absorbed. Only the main shares of the kinetic energy are given.", "The remaining notes are on the crystal's structure and ground state.", "r²SCAN puts Cu's and Ag's filled d levels too high, so such a compound's gap is typically 1 to 2 eV too narrow, and can close."], "caution": "Some of these results are doubtful; see the notes after them.", "values": {"infrared_active_lines": 24, "strongest_line_cm-1": 465, "its_intensity_km_per_mol": 280, "total_intensity_km_per_mol": 1876, "highest_polar_longitudinal_frequency_cm-1": 558, "lines": [{"frequency_cm-1": 18, "symmetry": "B (⊥ b)", "relative_intensity": 10, "raman_active": true, "kinetic_energy": "F 51%, Cu 32%"}, {"frequency_cm-1": 67, "symmetry": "A (∥ b)", "relative_intensity": 3, "raman_active": true, "kinetic_energy": "F 95%"}, {"frequency_cm-1": 80, "symmetry": "B (⊥ b)", "relative_intensity": 7, "raman_active": true, "kinetic_energy": "Cu 49%, F 24%, Sr 23%"}, {"frequency_cm-1": 107, "symmetry": "A (∥ b)", "relative_intensity": 5, "raman_active": true, "kinetic_energy": "Cu 72%, Sr 19%", "motion": "stretches Cu–F"}, {"frequency_cm-1": 114, "symmetry": "B (⊥ b)", "relative_intensity": 17, "raman_active": true, "kinetic_energy": "F 71%, Sr 26%"}, {"frequency_cm-1": 143, "symmetry": "A (∥ b)", "relative_intensity": 62, "raman_active": true, "kinetic_energy": "F 56%, Sr 37%"}, {"frequency_cm-1": 152, "symmetry": "B (⊥ b)", "relative_intensity": 9, "raman_active": true, "kinetic_energy": "Sr 38%, F 31%, Cu 30%"}, {"frequency_cm-1": 177, "symmetry": "B (⊥ b)", "relative_intensity": 46, "raman_active": true, "kinetic_energy": "F 70%, Sr 18%"}, {"frequency_cm-1": 189, "symmetry": "A (∥ b)", "relative_intensity": 5, "raman_active": true, "kinetic_energy": "F 72%, Sr 16%"}, {"frequency_cm-1": 203, "symmetry": "B (⊥ b)", "relative_intensity": 22, "raman_active": true, "kinetic_energy": "F 78%, Sr 18%"}, {"frequency_cm-1": 230, "symmetry": "A (∥ b)", "relative_intensity": 0, "raman_active": true, "kinetic_energy": "F 98%"}, {"frequency_cm-1": 240, "symmetry": "B (⊥ b)", "relative_intensity": 13, "raman_active": true, "kinetic_energy": "F 59%, Ga 16%, Cu 15%"}, {"frequency_cm-1": 245, "symmetry": "B (⊥ b)", "relative_intensity": 17, "raman_active": true, "kinetic_energy": "F 66%, Ga 30%"}, {"frequency_cm-1": 258, "symmetry": "B (⊥ b)", "relative_intensity": 32, "raman_active": true, "kinetic_energy": "F 50%, Ga 42%"}, {"frequency_cm-1": 264, "symmetry": "A (∥ b)", "relative_intensity": 3, "raman_active": true, "kinetic_energy": "F 95%"}, {"frequency_cm-1": 273, "symmetry": "A (∥ b)", "relative_intensity": 68, "raman_active": true, "kinetic_energy": "F 61%, Ga 38%"}, {"frequency_cm-1": 357, "symmetry": "B (⊥ b)", "relative_intensity": 5, "raman_active": true, "kinetic_energy": "F 99%", "motion": "stretches Ga–F"}, {"frequency_cm-1": 361, "symmetry": "A (∥ b)", "relative_intensity": 6, "raman_active": true, "kinetic_energy": "F 99%", "motion": "stretches Cu–F"}, {"frequency_cm-1": 370, "symmetry": "A (∥ b)", "relative_intensity": 14, "raman_active": true, "kinetic_energy": "F 99%", "motion": "stretches Ga–F"}, {"frequency_cm-1": 388, "symmetry": "B (⊥ b)", "relative_intensity": 82, "raman_active": true, "kinetic_energy": "F 77%, Cu 17%", "motion": "stretches Cu–F"}, {"frequency_cm-1": 461, "symmetry": "A (∥ b)", "relative_intensity": 59, "raman_active": true, "kinetic_energy": "F 84%, Ga 16%", "motion": "stretches Ga–F"}, {"frequency_cm-1": 465, "symmetry": "B (⊥ b)", "relative_intensity": 100, "raman_active": true, "kinetic_energy": "F 79%, Ga 21%", "motion": "stretches Ga–F"}, {"frequency_cm-1": 501, "symmetry": "B (⊥ b)", "relative_intensity": 79, "raman_active": true, "kinetic_energy": "F 76%, Ga 23%", "motion": "stretches Ga–F"}, {"frequency_cm-1": 537, "symmetry": "A (∥ b)", "relative_intensity": 9, "raman_active": true, "kinetic_energy": "F 99%", "motion": "stretches Ga–F"}]}, "structure": {"cell": {"a": 5.4, "b": 9.529, "c": 5.029, "beta": 92.37}, "sites": [["Sr", "2a", 0, 0, 0], ["Cu", "2b", 0, 0.3343, 0.5], ["Ga", "2b", 0, 0.673, 0.5], ["F", "4c", 0.1687, 0.5364, 0.3066], ["F", "4c", 0.1676, 0.8202, 0.3128], ["F", "4c", 0.24, 0.1802, 0.2406]], "relaxed_in": "r²SCAN", "starting_structure": "a calculated one from the Alexandria database"}, "ground_state": {"method": "r²SCAN", "program": "dft", "energy_above_hull_meV_per_atom": 119, "magnetic_order": "none"}, "notes_on_the_results": {"notes": ["The second strongest line, at 388 cm⁻¹, is 82% as strong as the strongest, so a small error could make them change places.", "The Born charges, as means over directions and each element's atoms, are 2.53 for Sr, 1.15 for Cu, 2.96 for Ga and −1.11 for F. A line's dipole needn't follow from the mean Born charges, since their principal values run from 0.80 to 1.40 for Cu and from −1.53 to −0.64 for F.", "The polar mode at 18 cm⁻¹ is so soft that a small error in the forces would move it far.", "The lowest vibration at Γ, at 18 cm⁻¹, is too near zero to tell whether the crystal would distort."]}, "run_times": {"this_property": ["r²SCAN DFPT Γ-point phonons, permittivity and Born charges with their ground state (9 atoms, 180 k-points, further k-points of its own for the field's response): 28 s on 16 vCPUs (AMD EPYC)."]}}